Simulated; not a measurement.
{"formula": "La2H2ICl3", "space_group": "P3m1", "property": "effective masses", "method": {"name": "r²SCAN+rVV10 without spin–orbit coupling or phonons, as the bare bands' conductivity masses, averaged over each edge's carriers at 300 K", "program": "The DFT code and BoltzTraP2 26.3.1"}, "notes": ["A carrier's mass is the harmonic mean over directions.", "The distance to the next band is the least at one k-point, among the states within 0.1 eV of the edge.", "Spin–orbit coupling on its heavy atoms can change the masses markedly.", "Values are capped at 50 mₑ. A heavier mass is only rough, and the interpolation's noise can make it far too light.", "Coordinates of k are in the reciprocal axes of the conventional cell.", "The remaining notes are on the crystal's structure and ground state.", "The gap of a halide in r²SCAN+rVV10 is typically 25 to 35% too narrow, by our tests.", "With spin–orbit coupling a gap in r²SCAN+rVV10 is usually too narrow, so it needn't be nearer the real one than the gap without."], "caution": "Some of these results are doubtful; see the notes after them.", "values": {"electron_mass_mₑ": 4.8, "electron_masses_by_direction_mₑ": {"in the ab plane": 3.2, "along c": "over 50"}, "electron_density_of_states_mass_mₑ": 6.5, "effective_density_of_conduction_states_at_300_K_per_cm3": 4.2e+20, "conduction_bottom_at": "K", "distance_to_the_next_conduction_band_eV": 0.09, "hole_mass_mₑ": 3.0, "hole_masses_by_direction_mₑ": {"in the ab plane": 2.0, "along c": "over 50"}, "hole_density_of_states_mass_mₑ": 6.7, "effective_density_of_valence_states_at_300_K_per_cm3": 4.4e+20, "valence_top_at": "near k = (0.04, 0.01, 0.5)", "distance_to_the_next_valence_band_eV": 0.0}, "structure": {"cell": {"a": 4.083, "c": 13.5}, "sites": [["La", "1a", 0, 0, 0], ["La", "1a", 0, 0, 0.4691], ["H", "1b", "1/3", "2/3", 0.4691], ["H", "1c", "2/3", "1/3", 0.9959], ["I", "1b", "1/3", "2/3", 0.8339], ["Cl", "1b", "1/3", "2/3", 0.1283], ["Cl", "1c", "2/3", "1/3", 0.3389], ["Cl", "1c", "2/3", "1/3", 0.5993]], "relaxed_in": "r²SCAN+rVV10", "starting_structure": "a calculated one from the Open Quantum Materials Database"}, "ground_state": {"method": "r²SCAN+rVV10", "program": "dft", "energy_above_hull_meV_per_atom": 4, "magnetic_order": "none"}, "notes_on_the_results": {"notes": ["Electrons, whose edge lies at K: 3.23 mₑ in the ab plane and over 3700 along c, with a harmonic mean of 4.85. Their density-of-states mass, with all bands and valleys, is 6.50 mₑ. At the edge's own wavevector, the next band lies 0.21 eV higher. Among the states within 0.1 eV of the edge, that vertical distance falls to about 0.09 eV.", "Holes, whose edge lies at a point near k = (0.04, 0.01, 0.5): 2.00 mₑ in the ab plane and 8400 along c, with a harmonic mean of 3.01. Their density-of-states mass, with all bands and valleys, is 6.74 mₑ. At the edge's own wavevector, the next band lies 0.02 eV lower. Among the states within 0.1 eV of the edge, that vertical distance falls to zero.", "HSE06 puts the conduction bottom at Γ, so the electrons' masses may differ from these.", "HSE06 puts the valence top at Γ, so the holes' masses may differ from these.", "With spin–orbit coupling the valence top is at Γ, so the holes' masses may differ from these.", "The remaining notes are on the crystal's structure and ground state.", "The crystal's relaxation moved far from the starting structure."], "on_the_method": {"known_error": "We have no test on bands as narrow as its electrons' and holes', whose masses depend strongly on the functional, and whose real carriers often hop as small polarons."}}, "run_times": {"this_property": ["r²SCAN+rVV10 single point with band energies, 3 runs (8 atoms, 72 k-points): from 6 s (bands at 1 k-point) to 15 s (bands at 36 k-points) on 4 vCPUs, summing to 29 s.", "r²SCAN+rVV10 single point with band energies, 3 runs (8 atoms, 72 k-points): from 6 s (bands at 114 k-points) to 23 s (bands at 320 k-points) on 16 vCPUs (Intel Xeon), summing to 48 s.", "BoltzTraP2, band interpolation and Boltzmann transport (8 atoms, 12 bands, 149 irreducible k-points): 9 s on 4 vCPUs (AMD EPYC).", "Together these used 15 vCPU-minutes."]}}